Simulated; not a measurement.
{"formula": "Ca2AuZn2", "space_group": "C2/m", "property": "plasma frequency and Fermi velocity", "method": {"name": "r²SCAN", "program": "The DFT code and BoltzTraP2 26.3.1", "known_error": "In our tests on 28 metals, its plasma frequencies missed the measured ones by 13% in the median and were mostly too high, most of all in the magnets Fe and FeSn, at 1.7 and 2.6 times the measured."}, "notes": ["BoltzTraP2 interpolated the bands from 1876 irreducible k-points. The sums over the Fermi surface are at 300 K, without spin–orbit coupling. The plasma frequency is Drude's, unscreened. All electrons are taken to have one mean free path λ, which isn't calculated. Correlations that make electrons heavier are left out."], "values": {"plasma_frequency_eV": 3.75, "rms_fermi_velocity_1e5_m_per_s": 4.87, "resistivity_times_mean_free_path_1e-16_ohm_m2": 18.7, "lowest_plasma_frequency_eV": 2.65, "highest_plasma_frequency_eV": 4.68, "resistivity_times_mean_free_path_along_best_axis_1e-16_ohm_m2": 12.4, "resistivity_times_mean_free_path_along_worst_axis_1e-16_ohm_m2": 33.1}, "structure": {"cell": {"a": 10.693, "b": 4.402, "c": 10.983, "beta": 116.19}, "sites": [["Ca", "4i", 0.0141, 0, 0.3365], ["Ca", "4i", 0.1985, 0, 0.1173], ["Au", "4i", 0.2788, 0, 0.6611], ["Zn", "4i", 0.3586, 0, 0.4449], ["Zn", "4i", 0.4903, 0, 0.11]], "relaxed_in": "r²SCAN", "starting_structure": "a calculated one from the Alexandria database"}, "ground_state": {"method": "r²SCAN", "program": "dft", "energy_above_hull_meV_per_atom": 40, "magnetic_order": "none"}, "notes_on_the_results": {"notes": ["The plasma frequency is 4.68 eV along b, 3.64 at 2° from the normal to the ab plane and 2.65 at 2° from a, with a root mean square of 3.75. On their own k-mesh, these sums have 0.53 states per eV and atom at the Fermi level.", "The resistivity times λ is 12.4 × 10⁻¹⁶ Ω m² along b, 20.2 at 4° from the normal to the ab plane and 33.1 at 4° from a, with a harmonic mean of 18.7."]}, "run_times": {"this_property": ["r²SCAN single point with band energies, 8 runs (10 atoms, 240 k-points): from 13 s (bands at 112 k-points) to 32 s (bands at 938 k-points) on 16 vCPUs (AMD EPYC), summing to 3.3 min.", "BoltzTraP2, band interpolation and Boltzmann transport, 4 runs (10 atoms, 7 bands): from 3 s (112 irreducible k-points) to 17 s (1,876 irreducible k-points) on 4 vCPUs (AMD EPYC), summing to 29 s.", "Together these used 55 vCPU-minutes."]}}